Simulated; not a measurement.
{"formula": "C8H8Br2CoN4", "space_group": "I4_122", "property": "electronic permittivity and Born charges", "method": {"name": "HSE06 perturbation theory, with the ions held, on the structure from r²SCAN+rVV10, in its magnetic order", "program": "dft", "known_error": "In our tests of HSE06 on 15 magnetic insulators, beside four in which it gave no value or didn't finish, the electronic permittivity was typically 6% from the measured one, and no crystal's mean error was much over 10%, except in two compounds of Eu, whose values were 20 and 51% too high, but no tested crystal was molecular or hydrogen-bonded."}, "notes": ["The indices and the reflectance, at normal incidence, hold well below the gap and above the vibrations, and the polarisability is by Clausius and Mossotti's relation. A single permittivity is a mean over directions, and the single index and the reflectance follow from the mean electronic permittivity. The principal indices are listed lowest first, and the birefringence is their spread.", "Tensors have x along a and y in the plane of a and b, and a Born tensor is that of the atom at its site's listed position, with a row for each direction of the field. An element's sites are numbered in the structure's order.", "The structure's stability wasn't tested in HSE06.", "The remaining notes are on the crystal's structure and ground state.", "Without a U, the gap in r²SCAN+rVV10 of a compound with moments on an open d shell can be several times too narrow.", "r²SCAN+rVV10 can choose the wrong magnetic order, or give one to a crystal that really has none."], "values": {"electronic_permittivity": 3.06, "refractive_index": 1.75, "principal_refractive_indices": [1.742, 1.752, 1.752], "birefringence": 0.01, "reflectance_below_the_gap": 0.074, "electronic_polarisability_Å3_per_formula_unit": 26.6, "electronic_permittivity_tensor": [[3.07, 0, 0], [0, 3.07, 0], [0, 0, 3.03]], "born_charges_e": [{"site": "Co", "mean": 2.09, "tensor": [[2.16, 0.12, 0], [0.12, 2.16, 0], [0, 0, 1.95]]}, {"site": "C1", "mean": -0.38, "tensor": [[0.03, 0, 0], [0, -0.37, -0.54], [0, -0.43, -0.81]]}, {"site": "C2", "mean": 0.44, "tensor": [[0.48, 0, 0], [0, 0.36, 0.28], [0, 0.25, 0.5]]}, {"site": "C3", "mean": 0.43, "tensor": [[0.27, -0.26, -0.3], [0.1, 0.52, -0.14], [-0.24, 0.36, 0.5]]}, {"site": "N", "mean": -0.77, "tensor": [[-1.09, 0.18, -0.04], [-0.14, -0.46, 0.39], [0.15, 0.31, -0.76]]}, {"site": "H1", "mean": 0.19, "tensor": [[0.16, 0, 0], [0, 0.08, 0], [0, 0.01, 0.32]]}, {"site": "H2", "mean": 0.2, "tensor": [[0.18, 0, 0], [0, 0.13, 0.03], [0, -0.01, 0.29]]}, {"site": "H3", "mean": 0.16, "tensor": [[0.18, -0.03, 0.01], [-0.11, 0.2, 0.07], [0.01, 0.05, 0.11]]}, {"site": "Br", "mean": -1.14, "tensor": [[-1.22, -0.17, -0.09], [-0.17, -1.22, 0.09], [-0.1, 0.1, -0.99]]}]}, "structure": {"cell": {"a": 7.478, "c": 19.612}, "sites": [["Co", "4a", 0, 0, 0], ["C", "8f", 0.583, 0.25, 0.125], ["C", "8f", 0.9403, 0.25, 0.125], ["C", "16g", 0.1621, 0.679, 0.9249], ["N", "16g", 0.1418, 0.6581, 0.1743], ["H", "8f", 0.0849, 0.25, 0.125], ["H", "8f", 0.4386, 0.25, 0.125], ["H", "16g", 0.0919, 0.6141, 0.9663], ["Br", "8d", 0.2437, 0.2437, 0]], "relaxed_in": "r²SCAN+rVV10", "starting_structure": "a measured one from the Crystallography Open Database"}, "ground_state": {"method": "r²SCAN+rVV10", "program": "dft", "energy_above_hull_meV_per_atom": 223, "magnetic_order": "antiferromagnetic"}, "run_times": {"this_property": ["HSE06 single point (46 atoms, 9 k-points, spin-polarised): 2.6 min on 16 vCPUs (Intel Xeon).", "HSE06 DFPT permittivity and Born charges with their ground state, stopped by an error (46 atoms, 9 k-points, spin-polarised): 7.9 min on 32 vCPUs (Intel Xeon).", "HSE06 DFPT permittivity and Born charges with their ground state (46 atoms, 9 k-points, spin-polarised): 23 min on 32 vCPUs (Intel Xeon).", "Together these used 17 vCPU-hours."]}}